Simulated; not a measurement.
{"formula": "RhPtCu2", "space_group": "R-3m", "property": "magnetic ordering temperature, exchange couplings and magnons", "method": {"name": "r²SCAN linear response, with a classical Monte Carlo", "program": "The DFT code and UppASD 6.0.2"}, "notes": ["The spins are turned slightly, with all the electrons free to relax, and the energy is mapped on E = −Σ J e·e over pairs of unit vectors, so a positive J favours parallel spins.", "The Curie–Weiss temperature is much rougher than an ordering temperature, and can have the wrong sign where couplings compete.", "A coupling's neighbours are the number of such pairs that an atom of its first site has, on average.", "The values leave out spin–orbit coupling.", "The remaining notes are on the crystal's structure and ground state.", "The magnetic orders were compared without spin–orbit coupling, which is strong on Rh, and can change which is lowest.", "r²SCAN can give a metal moments that are too large, or that the real one lacks, and can choose the wrong order."], "caution": "Some of these results are doubtful; see the notes after them.", "structure": {"cell": {"a": 2.683, "c": 25.511}, "sites": [["Rh", "3a", 0, 0, 0], ["Pt", "3b", 0, 0, 0.5], ["Cu", "6c", 0, 0, 0.2513]], "relaxed_in": "r²SCAN", "starting_structure": "a calculated one from the Alexandria database"}, "values": {"curie_temperature_K": 69, "mean_field_temperature_K": 98, "curie_weiss_temperature_K": 98, "model_keeps_the_order": true, "magnon_bandwidth_meV": 190, "mean_spins_with_what_they_induce_μB": {"Rh": 0.4}, "chief_couplings": [{"pair": "Rh–Rh", "distance_Å": 2.68, "neighbours": 6, "J_meV": 3.61}, {"pair": "Rh–Rh", "distance_Å": 4.65, "neighbours": 6, "J_meV": -0.26}, {"pair": "Rh–Rh", "distance_Å": 5.37, "neighbours": 6, "J_meV": 0.45}, {"pair": "Rh–Rh", "distance_Å": 7.1, "neighbours": 12, "J_meV": -0.24}, {"pair": "Rh–Rh", "distance_Å": 8.05, "neighbours": 6, "J_meV": 0.62}, {"pair": "Rh–Rh", "distance_Å": 9.44, "neighbours": 12, "J_meV": 0.1}]}, "ground_state": {"method": "r²SCAN", "program": "dft", "energy_above_hull_meV_per_atom": 74, "magnetic_order": "ferromagnetic", "kind_of_order_is_decided_in_this_method": false}, "notes_on_the_results": {"notes": ["In this calculation it is a metal.", "All of one atom's couplings add up to: Rh +25.3 meV. The model fades them out between 12 and 24 Å, and each sum is of the faded ones, though the chief couplings are given whole.", "In the model this order is stable against every small turn, so no spiral, canting or other order lies lower. But the DFT code, with all the couplings that its k-mesh gives and none faded out, warned that the order is unstable. So it is doubtful that the order holds, though the model keeps it.", "In one direction its order has next to no stiffness, since its layers or chains are hardly coupled or since couplings cancel, and a lone layer or chain of such spins never quite orders. So the Monte Carlo's figure is only an estimate: the temperature at which the order spreads across the finite sample that was simulated, or across one of its layers. Whether and where the real crystal orders would depend on its anisotropy and on quantum fluctuations, which are left out.", "The magnons are from linear spin-wave theory without anisotropy, and the stiffness D of ħω = Dq² is 232 meV Å², the geometric mean of three principal values that run from 79 to 400. That is an exchange stiffness A of 0.71 pJ/m. But the long waves depend too much on distant couplings for that to be given as a value. The higher magnons would be broadened by the electrons' spin flips. The model holds these small moments at a fixed size, so its magnons may be far off.", "The response is on a k-mesh of 2,000 points, with a smearing of 0.1 eV.", "Moments this small change their size as they turn, which the model leaves out, so the temperatures may be wrong by a factor of two or more.", "A metal's distant couplings converge slowly. In our test on 142 metals of up to 16 atoms, by the force theorem, a k-mesh 1.5 times as fine, with the couplings faded out by 36 Å, changed the mean-field temperature by a median 1%. It changed those stiffnesses and magnon speeds that we would give as values by a median 3%, and one in ten by over 14%, and it reversed the order's stability against small turns in 9 of the metals.", "The remaining notes are on the crystal's structure and ground state.", "The magnetic order is undecided, since the lowest states are too close to rank with confidence."]}, "run_times": {"this_property": ["r²SCAN single point (4 atoms, 338 k-points, spin-polarised, light settings): 4 s on 4 vCPUs (AMD EPYC).", "r²SCAN single point with exchange couplings (4 atoms, 2,000 k-points, spin-polarised): 10 min on 4 vCPUs (Intel Xeon).", "UppASD, classical Heisenberg Monte Carlo temperature scan with the model's ground state and spin waves (1 spin and 540 couplings per cell, supercells of some thousands of spins): 8.9 min on 2 vCPUs (Intel Xeon).", "Together these used 59 vCPU-minutes."]}}